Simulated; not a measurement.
{"reaction": "BHMe2 → BMe2 + H", "what": "Loss of H from dimethylborane as a radical, in the gas", "ligands": {"Me": "methyl"}, "about": "Each species is calculated as one uncharged molecule in vacuum, in its lowest form found, whatever its form in a real solid, liquid or vapour. Molecules are chosen to fill series, and some have never been made.", "series": ["Loss of H from MHMe2 as a radical, in the gas", "Loss of X from BMe2X as a radical, in the gas", "Loss of H from BHZ2 as a radical, in the gas", "Loss of H from BHₙMe₃₋ₙ as a radical, in the gas"], "method": {"program": "The DFT code, in Gaussian basis sets, with all electrons and scalar relativity (X2C).", "structures": "Shapes, conformers and spins were searched with the learned potential OrbMol-v2. The lowest few of each spin were then relaxed in PBE0-D3(BJ), which also gave the harmonic vibrations. That used x2c-TZVPPall on C and H, and the energies' basis on other atoms.", "energies": "Single points on those structures, each with a search for lower electronic states, in x2c-TZVPPall (quadruple zeta from K on) with added diffuse functions, and with no counterpoise correction. Open shells are unrestricted, and so is a singlet where that lowers it. Each species has the spin that is lowest in ωB97M-V, which is the main method. ωB97M(2) is a double hybrid.", "CCSD(T)": "On restricted Hartree–Fock orbitals, in x2c-TZVPPall, plus MP2's change on going to x2c-QZVPPall with added diffuse functions. Hf to Hg instead have cc-pwCVTZ-PP and cc-pwCVQZ-PP, with core potentials. The valence is correlated, with any shells just under it, and the rest is frozen. It isn't extrapolated to a complete basis.", "thermal_terms": "An ideal gas at 1 bar, of rigid rotors with PBE0-D3(BJ)'s unscaled harmonic vibrations. The entropy of modes under about 100 cm⁻¹ is damped by Grimme's formula. Only one conformer counts, so entropies and free energies of floppy molecules are rough. All the methods share these terms, and the spin–orbit shift.", "charges_and_bond_orders": "Intrinsic charges and spin populations come from the DFT code's own form of intrinsic atomic orbitals, and bond orders are Wiberg–Mayer indices in similar orbitals.", "spin_orbit_coupling": "Only degenerate radicals' first-order lowering is counted, from their PBE0 orbitals, or for a free atom from the DFT code's built-in PBE atom."}, "check_against_measurements": "This reaction counts as unchecked, as the check had too few cases like it. On 36 measured main-group bond enthalpies (nearly all to H, halogens or alkyls, and none of them to Ga or In), ωB97M-V is off by a mean of 10 kJ/mol (3.1%), and passes the marks that were set beforehand.", "check_of_the_search": "Of 139 random reactions that were searched again, with 2.5 times the effort and other random starts, 0 of 263 species and 2 of 32 saddles came out over 4 kJ/mol lower. The largest fall in a barrier was 41 kJ/mol (13%). The reaction enthalpies moved by a mean of 0.1 kJ/mol (0.04%). That leaves out 1 whose repeat hadn't ended.", "products_less_reactants": {"enthalpy_at_298_K_kJ_per_mol": {"ωB97M-V": 437.7, "PBE0-D3(BJ)": 414.7, "r²SCAN-D4": 411.5, "ωB97M(2)": 435.3, "CCSD(T)": 433.7}, "agreement": "The 5 values agree on its sign. They span 26 kJ/mol, or 6% of ωB97M-V's.", "its_parts_kJ_per_mol": {"ωB97M-V electronic energy": 460.0, "spin–orbit shift": 0.0, "PBE0-D3(BJ) zero-point energy": -28.2, "heating to 298 K": 5.8}, "PBE0-D3(BJ)_entropy_at_298_K_J_per_mol_K": 117, "ωB97M-V_Gibbs_energy_at_1_bar_kJ_per_mol": {"298 K": 403, "500 K": 378, "700 K": 352}, "D3(BJ)_dispersion's_part_of_PBE0's_value_kJ_per_mol": 0.8}, "the_broken_bond_in_PBE0-D3(BJ)": {"ligand": "H", "distances_Å": {"B–H": 1.204}, "bond_order": 0.96, "relaxed_force_constant_N_per_m": 354, "ligand's_intrinsic_charge_e": 0.0, "ligand's_Bader_charge_e": -0.64, "electronic_energy_to_part_the_unrelaxed_fragments_kJ_per_mol": 440, "their_relaxation_afterwards_kJ_per_mol": {"the rest": -4, "the ligand": 0}}, "ceilings_on_the_rate": {"method": "A rough ceiling, as no path was searched: the equilibrium constant, times the rate at which the two products would rejoin if every collision of hard spheres 5 Å across did so, and at most kT/h. A barrier to rejoining, a change of spin or the need to line up makes the real rate lower, perhaps by powers of ten. It's the forward rate alone, in the high-pressure limit, so a small molecule at a reactor's pressure can be far slower, and a surface far faster. The rates aren't checked against measurements, and an error of 10 kJ/mol changes one 8-fold at 300 °C. The methods share their entropies, whose error can be tenfold too, and isn't in the spread.", "200 °C": {"log10_of_the_rate_per_s": {"ωB97M-V": -31.5, "PBE0-D3(BJ)": -29.0, "r²SCAN-D4": -28.6, "ωB97M(2)": -31.3, "CCSD(T)": -31.1}, "spread_across_methods_in_powers_of_ten": 2.9, "in_ωB97M-V": {"set_by": "the products' parting", "ΔH_kJ_per_mol": 440, "log10_of_the_prefactor_of_exp(−ΔH/RT)_per_s": 17.1}}, "300 °C": {"log10_of_the_rate_per_s": {"ωB97M-V": -23.1, "PBE0-D3(BJ)": -21.0, "r²SCAN-D4": -20.7, "ωB97M(2)": -22.8, "CCSD(T)": -22.7}, "spread_across_methods_in_powers_of_ten": 2.4, "in_ωB97M-V": {"set_by": "the products' parting", "ΔH_kJ_per_mol": 441, "log10_of_the_prefactor_of_exp(−ΔH/RT)_per_s": 17.2}}, "400 °C": {"log10_of_the_rate_per_s": {"ωB97M-V": -17.1, "PBE0-D3(BJ)": -15.3, "r²SCAN-D4": -15.1, "ωB97M(2)": -16.9, "CCSD(T)": -16.8}, "spread_across_methods_in_powers_of_ten": 2.0, "in_ωB97M-V": {"set_by": "the products' parting", "ΔH_kJ_per_mol": 442, "log10_of_the_prefactor_of_exp(−ΔH/RT)_per_s": 17.2}}}, "species": [{"species": "BHMe2", "name": "dimethylborane", "formula": "C2H7B", "spin": "singlet", "starts_relaxed": {"by the learned potential": 16, "by DFT, until clearly higher": 1}, "in_PBE0-D3(BJ)": {"bonds_to_the_centre": [{"ligand": "H", "count": 1, "distances_Å": {"B–H": 1.204}, "bond_order": 0.96, "relaxed_force_constant_N_per_m": 354, "ligand's_intrinsic_charge_e": 0.0}, {"ligand": "Me", "count": 2, "distances_Å": {"B–C": 1.557}, "bond_order": 1.06, "relaxed_force_constant_N_per_m": 380, "ligand's_intrinsic_charge_e": -0.13}], "angles_degrees": {"C–B–C": [123], "C–B–H": [118]}, "centre's_charge_e": {"intrinsic": 0.25, "Bader": 1.98}, "dipole_moment_D": 0.44, "highest_filled_level_eV": -8.64, "orbital_gap_eV": 8.03, "zero_point_energy_kJ_per_mol": 221.5, "entropy_at_298_K_J_per_mol_K": 289, "strongest_harmonic_infrared_bands_[cm⁻¹,km/mol]": [[982, 35], [1219, 42], [1331, 179], [2558, 161], [3132, 37]], "atoms_Å": "B 0.000 0.000 0.000; H 0.677 -0.490 -0.867; C 0.039 -0.641 1.418; H 0.971 -0.278 1.878; H 0.131 -1.729 1.409; H -0.776 -0.343 2.082; C -0.872 1.241 -0.353; H -1.757 0.836 -0.868; H -1.240 1.805 0.506; H -0.407 1.918 -1.073"}}, {"species": "BMe2", "name": "dimethylboron", "formula": "C2H6B", "spin": "doublet", "⟨S²⟩_in_ωB97M-V": 0.751, "starts_relaxed": {"by the learned potential": 16, "by DFT, until clearly higher": 1}, "in_PBE0-D3(BJ)": {"bonds_to_the_centre": [{"ligand": "Me", "count": 2, "distances_Å": {"B–C": 1.544}, "bond_order": 1.09, "relaxed_force_constant_N_per_m": 382, "ligand's_intrinsic_charge_e": -0.12}], "angles_degrees": {"C–B–C": [129]}, "centre's_charge_e": {"intrinsic": 0.25, "Bader": 1.37}, "centre's_intrinsic_spin_population": 0.91, "dipole_moment_D": 1.06, "highest_filled_level_eV": -4.94, "orbital_gap_eV": 4.09, "zero_point_energy_kJ_per_mol": 193.3, "entropy_at_298_K_J_per_mol_K": 291, "strongest_harmonic_infrared_bands_[cm⁻¹,km/mol]": [[1009, 20], [1174, 29], [1328, 125], [1450, 16], [3056, 39]], "atoms_Å": "B 0.000 0.000 0.000; C -0.591 -1.391 -0.316; H -1.678 -1.278 -0.183; H -0.285 -2.186 0.365; H -0.435 -1.714 -1.353; C 0.295 1.178 -0.953; H -0.325 1.179 -1.859; H 1.333 1.023 -1.287; H 0.269 2.165 -0.491"}}, {"species": "H", "name": "hydrogen atom", "formula": "H", "smiles": "[H]", "spin": "doublet", "⟨S²⟩_in_ωB97M-V": 0.75}], "run_times": ["search over shapes, conformers and spins, with the learned potential OrbMol-v2, 2 runs (9 to 10 atoms): 22 to 27 s each on 4 vCPUs (AMD EPYC).", "PBE0-D3(BJ) relaxations and vibrations, in the DFT code, 3 runs (1 to 10 atoms): 4 to 55 s each on 4 vCPUs (AMD EPYC, Intel Xeon).", "single points in four functionals, with PBE0's charges and bond orders, in the DFT code, 3 runs (1 to 10 atoms): 7 to 56 s each on 4 vCPUs (AMD EPYC, Intel Xeon).", "CCSD(T) in a triple-zeta basis, and MP2 in a quadruple-zeta one, in the DFT code, 2 runs (9 to 10 atoms): 8 to 32 s each on 8 vCPUs (AMD EPYC).", "CCSD(T) in a triple-zeta basis, and MP2 in a quadruple-zeta one, in the DFT code (1 atoms): 2 s on 4 vCPUs (AMD EPYC).", "PBE0-D3(BJ) single points of the two unrelaxed fragments, in the DFT code (9 atoms): 4 s on 4 vCPUs (AMD EPYC)."]}